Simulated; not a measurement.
{"formula": "Y2Ni4SbAs3", "space_group": "P-4m2", "property": "plasma frequency and Fermi velocity", "method": {"name": "r²SCAN", "program": "The DFT code and BoltzTraP2 26.3.1", "known_error": "In our tests on 28 metals, its plasma frequencies missed the measured ones by 13% in the median and were mostly too high, most of all in the magnets Fe and FeSn, at 1.7 and 2.6 times the measured."}, "notes": ["BoltzTraP2 interpolated the bands from 1904 irreducible k-points. The sums over the Fermi surface are at 300 K, without spin–orbit coupling. The plasma frequency is Drude's, unscreened. All electrons are taken to have one mean free path λ, which isn't calculated. Correlations that make electrons heavier are left out."], "structure": {"cell": {"a": 4.139, "c": 9.756}, "sites": [["Y", "2g", 0, 0.5, 0.2288], ["Ni", "1a", 0, 0, 0], ["Ni", "1b", 0.5, 0.5, 0], ["Ni", "2g", 0, 0.5, 0.638], ["Sb", "1c", 0.5, 0.5, 0.5], ["As", "1d", 0, 0, 0.5], ["As", "2g", 0, 0.5, 0.874]], "relaxed_in": "r²SCAN", "starting_structure": "a calculated one from the Alexandria database"}, "values": {"plasma_frequency_eV": 3.42, "rms_fermi_velocity_1e5_m_per_s": 3.83, "resistivity_times_mean_free_path_1e-16_ohm_m2": 18.3}, "ground_state": {"method": "r²SCAN", "program": "dft", "energy_above_hull_meV_per_atom": 126, "magnetic_order": "none"}, "notes_on_the_results": {"notes": ["On their own k-mesh, these sums have 0.51 states per eV and atom at the Fermi level.", "The resistivity times λ is 17.0 × 10⁻¹⁶ Ω m² in the ab plane and 21.4 along c, with a harmonic mean of 18.3."]}, "run_times": {"this_property": ["r²SCAN single point with band energies (10 atoms, 256 k-points, bands at 56 k-points): 20 s on 4 vCPUs (AMD EPYC).", "r²SCAN single point with band energies, 9 runs (10 atoms, 256 k-points): from 15 s (bands at 126 k-points) to 35 s (bands at 765 k-points) on 16 vCPUs, summing to 3.6 min.", "BoltzTraP2, band interpolation and Boltzmann transport, 5 runs (10 atoms, 5 bands): from 3 s (56 irreducible k-points) to 29 s (1,904 irreducible k-points) on 4 vCPUs (AMD EPYC), summing to 47 s.", "Together these used 63 vCPU-minutes."]}}